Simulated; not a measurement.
{"formula": "Mg6MnPt5", "space_group": "Immm", "property": "electric field gradients and quadrupole couplings", "method": {"name": "r²SCAN", "program": "dft", "known_error": "These runs use the DFT code's usual PAW data, as the ground state did."}, "notes": ["The gradients are for atoms at rest. Vzz is the tensor's principal value of largest size. A coupling is the size of eQVzz/h, for the isotope's tabulated quadrupole moment Q (Stone, IAEA, INDC(NDS)-0833, 2021). A site's number counts its element's sites in the structure's order.", "Spin–orbit coupling is left out, which can move the gradients at and beside Pt. In our tests it moved some heavy elements' by next to nothing, and Bi's in Bi₂Se₃ by over half.", "The gradients are those of the magnetic state, whose order, uneven filling of the orbitals or slight distortion can give a site a gradient or an asymmetry that the structure's symmetry forbids. Where it makes a site's atoms differ, the largest is given. An NQR line leaves out the hyperfine field of that order, which would split it.", "The remaining notes are on the crystal's structure and ground state.", "r²SCAN can give a metal moments that are too large, or that the real one lacks, and can choose the wrong order."], "caution": "Some of these results are doubtful; see the notes after them.", "structure": {"cell": {"a": 4.203, "b": 7.172, "c": 12.577}, "sites": [["Mg", "4g", 0, 0.2712, 0], ["Mg", "8l", 0, 0.2375, 0.329], ["Mn", "2b", 0, 0.5, 0.5], ["Pt", "2c", 0.5, 0.5, 0], ["Pt", "4i", 0, 0, 0.1526], ["Pt", "4j", 0.5, 0, 0.3258]], "relaxed_in": "r²SCAN", "starting_structure": "a calculated one from the Alexandria database"}, "values": {"sites": {"Mg1": {"Vzz_1e21_V_per_m2": -0.53, "asymmetry": 0.91, "isotope": "25Mg", "quadrupole_coupling_size_MHz": 2.55, "highest_NQR_line_MHz": 0.684}, "Mg2": {"Vzz_1e21_V_per_m2": -0.85, "asymmetry": 0.63, "isotope": "25Mg", "quadrupole_coupling_size_MHz": 4.1, "highest_NQR_line_MHz": 1.15}, "Mn": {"Vzz_1e21_V_per_m2": 6.07, "asymmetry": 0.37, "isotope": "55Mn", "quadrupole_coupling_size_MHz": 48.5, "highest_NQR_line_MHz": 14.2}, "Pt1": {"Vzz_1e21_V_per_m2": 8.36, "asymmetry": 0.71, "Vzz_axis": "along b"}, "Pt2": {"Vzz_1e21_V_per_m2": 17.1, "asymmetry": 0.02, "Vzz_axis": "along b"}, "Pt3": {"Vzz_1e21_V_per_m2": 16.8, "asymmetry": 0.24, "Vzz_axis": "along b"}}}, "ground_state": {"method": "r²SCAN", "program": "dft", "energy_above_hull_meV_per_atom": 33, "magnetic_order": "ferromagnetic"}, "notes_on_the_results": {"notes": ["By Löwdin's projections in the DFT code, Pt1's d orbitals hold 9.42 electrons, and dxy + dx²−y² − (dxz + dyz)/2 − dz² is −0.04, with z along the axis of Vzz; Pt2's d orbitals hold 9.39 electrons, and dxy + dx²−y² − (dxz + dyz)/2 − dz² is −0.06, with z along the axis of Vzz; Pt3's d orbitals hold 9.44 electrons, and dxy + dx²−y² − (dxz + dyz)/2 − dz² is −0.07, with z along the axis of Vzz. These counts move charge from anions to cations, so they compare only between sites with like neighbours, and to about 0.03 electron. A positive imbalance makes Vzz more positive, but uneven p orbitals, which aren't counted, often outweigh it.", "The gradient at Pt1, Pt2 and Pt3 is what is left of large parts that cancel.", "At Mg1, Mg2 and Mn, a coarser mesh of k-points may change the gradient by up to a quarter, or by 0.04 × 10²¹ V/m² where it is small.", "We haven't compared a gradient at Pt1, Pt2 and Pt3 with measurement, so the known error doesn't cover it.", "Where the asymmetry is near 1, Vzz's sign and axis say little."]}, "run_times": {"this_property": ["r²SCAN single point with electric field gradients (12 atoms, 1,080 k-points, spin-polarised): 50 s on 16 vCPUs (Intel Xeon).", "r²SCAN single point with electric field gradients on a coarser k-mesh as a check (12 atoms, 480 k-points, spin-polarised): 3.9 min on 4 vCPUs (Intel Xeon).", "r²SCAN single point (12 atoms, 480 k-points, spin-polarised): 47 s on 16 vCPUs (AMD EPYC).", "Together these used 42 vCPU-minutes."]}}